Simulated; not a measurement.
{"material": "amorphous ZrO₂ on InGaAs₂", "family": "amorphous insulators on silicon, germanium and other cubic channels", "design": {"channel": "InGaAs2", "host": "Zr", "guest": null, "share": 0.4, "nitrogen": 0}, "what": "one periodic stack of amorphous ZrO₂ and InGaAs₂(001), with two interfaces", "formula": "Ga24In24Zr46As40O104", "method": "A stack is periodic, with two abrupt interfaces on InGaAs₂(001), and has no native oxide, interlayer, hydrogen or fixed charge. Both of the channel's faces end in Ga and In. The insulator has just enough extra anions to take the electrons of the faces' cut bonds. The channel is an unstrained, ordered cell of eight atoms, and not a random alloy. The insulator was melted and quenched between the faces by the learned potential PET-MAD, with every mass set to 25 u, under restraints that keep the channel whole, its back bonds free of anions, the anions apart and the film unpolarised. Then r²SCAN relaxed it for up to about eight steps at one k-point, with the channel's inner planes held, and lined up the two sides by the potentials at their atoms. The insulator's edges are medians over 6 cells of the glass alone, which PET-MAD quenched and r²SCAN relaxed. They are from PBE0 with 1/ε∞ of exact exchange, in one snapshot of PET-MAD's zero-point and 300 K vibrations. The channel's edges are HSE06's at r²SCAN's lattice, with the valence edge raised as spin–orbit coupling raises r²SCAN's. The code is our DFT code, but for the channel's lattice and spin–orbit shift and the glass's ε∞, which are VASP's.", "check_against_measurements": {"summary": "This method failed its check, against internal photoemission from one group on 12 channels and photoemission from seven groups on silicon. Between channels, a change in the insulator's conduction edge over the channel's valence edge was 0.68 eV off (root mean square), where 0.5 was allowed and predicting no change gives 0.70. A change of insulator was 0.69 eV off for electrons, against 0.64, and 0.87 for holes, against 0.92. Without silica, both were about twice as far off as predicting no change. Against internal photoemission, the conduction edges of insulators other than silica lay 0.5 eV too low on silicon, on average, and 0.5 eV too high on germanium. Barriers for holes were 0.7 eV too high on average, and Al₂O₃'s and HfO₂'s on silicon 0.9 to 2.3 eV too high. Nine of the alloy channels weren't compared, SiGe among them. The channel's gap, which the barrier for electrons subtracts, is unchecked, as are the density, the permittivity and the bonds.", "properties": {}}, "caveats": ["The potential feels no long-range field, and it sets where the ions near the interface end up, and so the interface's dipole. Melting eight pairs again in r²SCAN moved their mean barriers by up to 0.7 eV, and the standard errors leave that out.", "A stack has a gap if r²SCAN gives it over 0.3 eV at its one k-point. The others are averaged in, and the mean is unsound if they are the majority.", "By our own rule, a cell is partly crystallised if its cations' strongest Bragg peak is over half a perfect crystal's. Glassy ones have 0.15 to 0.4 of it, and some lie between.", "The hybrid's gaps of these glasses can miss those of real films by about 2 eV either way. Silica's is 9.9 eV against a measured 8.9 (Afanas'ev and Stesmans, 2000)."], "this_stack": {"electron_barrier_ev": 2.259, "hole_barrier_ev": 2.668, "r2scan_gap_at_one_k_point_ev": 1.399}, "mean_of_all_stacks": {"electron_barrier_ev": 2.335, "hole_barrier_ev": 2.592, "percent_with_a_gap": 100.0}, "partly_crystallised": false, "strongest_bragg_peak_of_the_cations": 0.33, "mean_atom_of_the_channel_faces": {"bonds_to_insulator_anions": 2.188, "bonds_to_insulator_cations": 0.062, "bonds_along_the_face": 0.0, "share_with_under_four_bonds": 0.062}, "largest_force_left_ev_angstrom": 0.096, "quench_ps": 14.1, "structure_from_learned_potential": {"lattice_angstrom": [[11.782, 0.0, 0.0], [0.0, 11.782, 0.0], [0.0, 0.0, 31.368]], "sites_fractional": [["Ga", 0.0453, 0.0188, 0.4682], ["In", 0.2668, 0.2663, 0.4686], ["Ga", 0.0152, 0.5068, 0.478], ["In", 0.3218, 0.7939, 0.4901], ["Ga", 0.5036, 0.0165, 0.4614], ["In", 0.7356, 0.2178, 0.4648], ["Ga", 0.5037, 0.5027, 0.4612], ["In", 0.7164, 0.717, 0.4798], ["As", 0.118, 0.3838, 0.4245], ["As", 0.3832, 0.1351, 0.4168], ["As", 0.1406, 0.8666, 0.4298], ["As", 0.3854, 0.6442, 0.4256], ["As", 0.6256, 0.3733, 0.4185], ["As", 0.9002, 0.1244, 0.4227], ["As", 0.6216, 0.8704, 0.4257], ["As", 0.8879, 0.6307, 0.4324], ["Ga", 0.0032, 0.258, 0.376], ["In", 0.2471, 0.9974, 0.3758], ["Ga", 0.0079, 0.7553, 0.3807], ["In", 0.2532, 0.5093, 0.3773], ["Ga", 0.5047, 0.2551, 0.373], ["In", 0.7553, 1.0, 0.3769], ["Ga", 0.5032, 0.7537, 0.3756], ["In", 0.7622, 0.5077, 0.377], ["As", 0.1151, 0.125, 0.3286], ["As", 0.385, 0.375, 0.3286], ["As", 0.1151, 0.625, 0.3286], ["As", 0.385, 0.875, 0.3286], ["As", 0.6151, 0.125, 0.3286], ["As", 0.885, 0.375, 0.3286], ["As", 0.6151, 0.625, 0.3286], ["As", 0.885, 0.875, 0.3286], ["Ga", 0.0, 0.0, 0.2817], ["In", 0.25, 0.25, 0.2817], ["Ga", 0.0, 0.5, 0.2817], ["In", 0.25, 0.75, 0.2817], ["Ga", 0.5, 0.0, 0.2817], ["In", 0.75, 0.25, 0.2817], ["Ga", 0.5, 0.5, 0.2817], ["In", 0.75, 0.75, 0.2817], ["As", 0.1151, 0.375, 0.2347], ["As", 0.385, 0.125, 0.2347], ["As", 0.1151, 0.875, 0.2347], ["As", 0.385, 0.625, 0.2347], ["As", 0.6151, 0.375, 0.2347], ["As", 0.885, 0.125, 0.2347], ["As", 0.6151, 0.875, 0.2347], ["As", 0.885, 0.625, 0.2347], ["Ga", 0.0, 0.25, 0.1878], ["In", 0.25, 0.0, 0.1878], ["Ga", 0.0, 0.75, 0.1878], ["In", 0.25, 0.5, 0.1878], ["Ga", 0.5, 0.25, 0.1878], ["In", 0.75, 0.0, 0.1878], ["Ga", 0.5, 0.75, 0.1878], ["In", 0.75, 0.5, 0.1878], ["As", 0.1151, 0.125, 0.1408], ["As", 0.385, 0.375, 0.1408], ["As", 0.1151, 0.625, 0.1408], ["As", 0.385, 0.875, 0.1408], ["As", 0.6151, 0.125, 0.1408], ["As", 0.885, 0.375, 0.1408], ["As", 0.6151, 0.625, 0.1408], ["As", 0.885, 0.875, 0.1408], ["Ga", 0.9961, 0.0021, 0.0928], ["In", 0.2465, 0.255, 0.094], ["Ga", 0.0013, 0.4979, 0.0951], ["In", 0.2466, 0.7585, 0.092], ["Ga", 0.4967, 0.0038, 0.0946], ["In", 0.7507, 0.2448, 0.0915], ["Ga", 0.4965, 0.502, 0.0932], ["In", 0.7523, 0.7481, 0.0939], ["As", 0.1057, 0.3719, 0.0456], ["As", 0.3685, 0.1188, 0.047], ["As", 0.106, 0.8835, 0.0435], ["As", 0.382, 0.627, 0.0463], ["As", 0.6161, 0.3759, 0.0436], ["As", 0.8755, 0.1129, 0.04], ["As", 0.622, 0.8841, 0.0503], ["As", 0.8884, 0.6196, 0.0488], ["Ga", 0.9834, 0.25, 0.9962], ["In", 0.1989, 0.0427, 0.9931], ["Ga", 0.9905, 0.7455, 0.9967], ["In", 0.2131, 0.5295, 0.0045], ["Ga", 0.5002, 0.2338, 0.0074], ["In", 0.7658, 0.9541, 0.9898], ["Ga", 0.5248, 0.7408, 0.0075], ["In", 0.7757, 0.4825, 0.9991], ["O", 0.8465, 0.7991, 0.9677], ["O", 0.7284, 0.3545, 0.6237], ["O", 0.4841, 0.6893, 0.6799], ["O", 0.6269, 0.1587, 0.6632], ["O", 0.7958, 0.2572, 0.794], ["O", 0.0781, 0.1715, 0.693], ["O", 0.2527, 0.0013, 0.7833], ["O", 0.2791, 0.515, 0.9455], ["O", 0.8641, 0.9683, 0.8424], ["O", 0.9108, 0.8851, 0.7125], ["Zr", 0.6808, 0.9585, 0.8671], ["Zr", 0.861, 0.6397, 0.83], ["O", 0.1528, 0.734, 0.616], ["O", 0.5382, 0.1807, 0.5817], ["Zr", 0.0853, 0.4572, 0.8276], ["O", 0.1574, 0.5631, 0.8757], ["O", 0.7828, 0.0865, 0.5825], ["O", 0.2531, 0.6411, 0.7728], ["Zr", 0.3557, 0.4576, 0.6636], ["Zr", 0.5105, 0.5729, 0.5641], ["Zr", 0.0586, 0.3316, 0.7149], ["O", 0.9138, 0.4802, 0.8553], ["O", 0.4969, 0.8624, 0.8199], ["O", 0.5524, 0.9387, 0.6899], ["O", 0.1977, 0.3206, 0.5279], ["O", 0.3171, 0.0327, 0.9442], ["O", 0.0407, 0.8863, 0.789], ["O", 0.393, 0.2907, 0.6457], ["Zr", 0.9902, 0.014, 0.6807], ["O", 0.7087, 0.9975, 0.7469], ["O", 0.7486, 0.828, 0.6436], ["Zr", 0.5636, 0.3014, 0.6284], ["Zr", 0.2404, 0.1889, 0.6567], ["O", 0.2658, 0.1108, 0.8634], ["O", 0.4304, 0.9381, 0.5062], ["Zr", 0.7159, 0.6881, 0.9312], ["O", 0.3656, 0.5478, 0.6056], ["O", 0.512, 0.2005, 0.9526], ["O", 0.3136, 0.074, 0.602], ["Zr", 0.2268, 0.6268, 0.5641], ["O", 0.0535, 0.8256, 0.9493], ["O", 0.9425, 0.9828, 0.5095], ["O", 0.4273, 0.3836, 0.4899], ["O", 0.3729, 0.166, 0.5282], ["O", 0.7504, 0.5574, 0.6953], ["O", 0.105, 0.3492, 0.8793], ["Zr", 0.076, 0.6123, 0.6517], ["Zr", 0.5741, 0.8676, 0.757], ["O", 0.2953, 0.7579, 0.9288], ["O", 0.0611, 0.3637, 0.775], ["Zr", 0.408, 0.1802, 0.9026], ["O", 0.4724, 0.181, 0.8377], ["O", 0.5754, 0.7064, 0.599], ["O", 0.7002, 0.3036, 0.5222], ["O", 0.5875, 0.1286, 0.4905], ["O", 0.1677, 0.2589, 0.6071], ["O", 0.7174, 0.5496, 0.5734], ["O", 0.1605, 0.1095, 0.4907], ["O", 0.9243, 0.4047, 0.6031], ["O", 0.406, 0.5204, 0.7261], ["Zr", 0.2261, 0.8932, 0.607], ["Zr", 0.3909, 0.8954, 0.9205], ["O", 0.7795, 0.9717, 0.9212], ["O", 0.5352, 0.4003, 0.5723], ["O", 0.9169, 0.2286, 0.8865], ["Zr", 0.9436, 0.881, 0.9061], ["O", 0.8395, 0.0993, 0.6789], ["O", 0.1189, 0.5465, 0.522], ["O", 0.8688, 0.3156, 0.7064], ["O", 0.6482, 0.6559, 0.9882], ["O", 0.0583, 0.0097, 0.8973], ["O", 0.2649, 0.4293, 0.8236], ["O", 0.5909, 0.5874, 0.5014], ["O", 0.5352, 0.4526, 0.6669], ["O", 0.399, 0.8438, 0.7415], ["O", 0.7893, 0.528, 0.9339], ["Zr", 0.3968, 0.0144, 0.8241], ["Zr", 0.7539, 0.7096, 0.5936], ["Zr", 0.5189, 0.271, 0.5255], ["O", 0.8873, 0.6438, 0.6354], ["O", 0.0113, 0.2064, 0.5556], ["Zr", 0.6177, 0.2504, 0.8127], ["O", 0.5801, 0.965, 0.6054], ["O", 0.3915, 0.8727, 0.5878], ["O", 0.4353, 0.365, 0.8924], ["Zr", 0.5584, 0.4608, 0.8696], ["Zr", 0.4964, 0.8339, 0.6387], ["O", 0.0598, 0.1259, 0.8315], ["Zr", 0.7843, 0.1751, 0.7342], ["O", 0.6991, 0.5978, 0.8274], ["Zr", 0.9474, 0.0529, 0.5648], ["O", 0.6141, 0.22, 0.748], ["O", 0.2229, 0.3445, 0.691], ["O", 0.6779, 0.7492, 0.7233], ["O", 0.1197, 0.0055, 0.5755], ["Zr", 0.5679, 0.7096, 0.8396], ["O", 0.9296, 0.4256, 0.5202], ["O", 0.4924, 0.0304, 0.7686], ["O", 0.1831, 0.806, 0.7228], ["O", 0.5899, 0.603, 0.9005], ["O", 0.8531, 0.7317, 0.8835], ["Zr", 0.3265, 0.6986, 0.7167], ["Zr", 0.3755, 0.5253, 0.7924], ["O", 0.0876, 0.6293, 0.9746], ["O", 0.3334, 0.8463, 0.6633], ["Zr", 0.7359, 0.016, 0.6339], ["Zr", 0.2004, 0.1536, 0.553], ["Zr", 0.8893, 0.144, 0.8308], ["O", 0.4921, 0.8402, 0.9654], ["O", 0.5311, 0.4091, 0.8077], ["Zr", 0.0697, 0.3837, 0.5635], ["O", 0.6971, 0.1169, 0.8441], ["O", 0.7016, 0.848, 0.8099], ["Zr", 0.7907, 0.4037, 0.5612], ["Zr", 0.4534, 0.0292, 0.5653], ["O", 0.1657, 0.992, 0.6657], ["O", 0.4377, 0.5925, 0.8462], ["O", 0.522, 0.6626, 0.7715], ["O", 0.0728, 0.8046, 0.8684], ["O", 0.3784, 0.6388, 0.5311], ["Zr", 0.5813, 0.5908, 0.7144], ["Zr", 0.1193, 0.1788, 0.8944], ["O", 0.9071, 0.0826, 0.7648], ["O", 0.6259, 0.8052, 0.8914], ["O", 0.0845, 0.163, 0.964], ["O", 0.6917, 0.3504, 0.8719], ["O", 0.7755, 0.7717, 0.5386], ["Zr", 0.8456, 0.3799, 0.9006], ["O", 0.9989, 0.6769, 0.7068], ["O", 0.9328, 0.9669, 0.6252], ["O", 0.0108, 0.4635, 0.6788], ["Zr", 0.2669, 0.423, 0.8956], ["O", 0.2956, 0.8987, 0.8589], ["Zr", 0.151, 0.6969, 0.9157], ["Zr", 0.5242, 0.0985, 0.7109], ["Zr", 0.8435, 0.4375, 0.6619], ["O", 0.0252, 0.6052, 0.8034], ["O", 0.2315, 0.5879, 0.6796], ["Zr", 0.1402, 0.9579, 0.8387], ["Zr", 0.0664, 0.7325, 0.763], ["Zr", 0.8316, 0.7316, 0.6934], ["O", 0.8773, 0.7367, 0.7739], ["O", 0.4973, 0.0093, 0.8858], ["O", 0.3566, 0.1018, 0.6987], ["O", 0.8844, 0.3457, 0.9665], ["O", 0.2635, 0.2617, 0.9226], ["O", 0.2166, 0.7928, 0.5442], ["Zr", 0.8482, 0.9138, 0.777], ["O", 0.1336, 0.5088, 0.6033], ["Zr", 0.2774, 0.9522, 0.7215]]}, "structure_after_r2scan": {"lattice_angstrom": [[11.782, 0.0, 0.0], [0.0, 11.782, 0.0], [0.0, 0.0, 31.368]], "sites_fractional": [["Ga", 0.041, 0.0132, 0.467], ["In", 0.2629, 0.2603, 0.4684], ["Ga", 0.009, 0.4985, 0.4782], ["In", 0.3231, 0.7838, 0.4911], ["Ga", 0.4995, 0.0102, 0.4606], ["In", 0.7311, 0.2135, 0.4634], ["Ga", 0.5007, 0.4945, 0.4606], ["In", 0.7108, 0.7091, 0.4798], ["As", 0.114, 0.3789, 0.4245], ["As", 0.3799, 0.1308, 0.4165], ["As", 0.1379, 0.859, 0.4301], ["As", 0.3843, 0.6398, 0.4255], ["As", 0.6241, 0.3696, 0.4173], ["As", 0.8987, 0.1239, 0.4224], ["As", 0.6197, 0.865, 0.4256], ["As", 0.8856, 0.6281, 0.4329], ["Ga", 0.0018, 0.256, 0.3754], ["In", 0.2433, 0.9925, 0.3763], ["Ga", 0.0064, 0.7542, 0.3803], ["In", 0.25, 0.506, 0.3779], ["Ga", 0.5014, 0.2514, 0.3729], ["In", 0.7537, 0.9979, 0.3774], ["Ga", 0.5013, 0.7513, 0.3755], ["In", 0.7612, 0.5069, 0.3772], ["As", 0.1151, 0.125, 0.3286], ["As", 0.385, 0.375, 0.3286], ["As", 0.1151, 0.625, 0.3286], ["As", 0.385, 0.875, 0.3286], ["As", 0.6151, 0.125, 0.3286], ["As", 0.885, 0.375, 0.3286], ["As", 0.6151, 0.625, 0.3286], ["As", 0.885, 0.875, 0.3286], ["Ga", 0.0, 0.0, 0.2817], ["In", 0.25, 0.25, 0.2817], ["Ga", 0.0, 0.5, 0.2817], ["In", 0.25, 0.75, 0.2817], ["Ga", 0.5, 0.0, 0.2817], ["In", 0.75, 0.25, 0.2817], ["Ga", 0.5, 0.5, 0.2817], ["In", 0.75, 0.75, 0.2817], ["As", 0.1151, 0.375, 0.2347], ["As", 0.385, 0.125, 0.2347], ["As", 0.1151, 0.875, 0.2347], ["As", 0.385, 0.625, 0.2347], ["As", 0.6151, 0.375, 0.2347], ["As", 0.885, 0.125, 0.2347], ["As", 0.6151, 0.875, 0.2347], ["As", 0.885, 0.625, 0.2347], ["Ga", 0.0, 0.25, 0.1878], ["In", 0.25, 0.0, 0.1878], ["Ga", 0.0, 0.75, 0.1878], ["In", 0.25, 0.5, 0.1878], ["Ga", 0.5, 0.25, 0.1878], ["In", 0.75, 0.0, 0.1878], ["Ga", 0.5, 0.75, 0.1878], ["In", 0.75, 0.5, 0.1878], ["As", 0.1151, 0.125, 0.1408], ["As", 0.385, 0.375, 0.1408], ["As", 0.1151, 0.625, 0.1408], ["As", 0.385, 0.875, 0.1408], ["As", 0.6151, 0.125, 0.1408], ["As", 0.885, 0.375, 0.1408], ["As", 0.6151, 0.625, 0.1408], ["As", 0.885, 0.875, 0.1408], ["Ga", 0.9981, 0.9998, 0.0924], ["In", 0.2477, 0.2532, 0.0935], ["Ga", 0.002, 0.4965, 0.0944], ["In", 0.2472, 0.7571, 0.0924], ["Ga", 0.4971, 0.0035, 0.0945], ["In", 0.7501, 0.2443, 0.0911], ["Ga", 0.4973, 0.5001, 0.0933], ["In", 0.7542, 0.7462, 0.094], ["As", 0.1049, 0.3689, 0.045], ["As", 0.3673, 0.1143, 0.0459], ["As", 0.1082, 0.8803, 0.0428], ["As", 0.3807, 0.624, 0.0471], ["As", 0.6144, 0.3731, 0.0419], ["As", 0.8746, 0.1079, 0.0403], ["As", 0.6232, 0.8833, 0.0508], ["As", 0.8897, 0.6183, 0.0476], ["Ga", 0.9846, 0.2427, 0.9963], ["In", 0.2002, 0.0379, 0.9915], ["Ga", 0.9945, 0.7422, 0.9952], ["In", 0.2145, 0.5267, 0.0039], ["Ga", 0.4979, 0.2294, 0.0056], ["In", 0.7653, 0.9474, 0.9898], ["Ga", 0.5199, 0.742, 0.0097], ["In", 0.783, 0.4723, 0.9996], ["O", 0.8478, 0.7952, 0.9666], ["O", 0.7213, 0.3447, 0.6232], ["O", 0.4741, 0.6751, 0.6788], ["O", 0.619, 0.1475, 0.663], ["O", 0.787, 0.2464, 0.7933], ["O", 0.0716, 0.1609, 0.6921], ["O", 0.2444, 0.989, 0.7813], ["O", 0.2899, 0.4895, 0.9482], ["O", 0.8552, 0.9586, 0.8417], ["O", 0.9023, 0.8731, 0.7118], ["Zr", 0.6734, 0.9503, 0.8676], ["Zr", 0.8538, 0.6293, 0.8303], ["O", 0.1429, 0.7234, 0.615], ["O", 0.5332, 0.1699, 0.5809], ["Zr", 0.0824, 0.4498, 0.8281], ["O", 0.1556, 0.5524, 0.8778], ["O", 0.7763, 0.0738, 0.5812], ["O", 0.2478, 0.6239, 0.7733], ["Zr", 0.348, 0.4469, 0.6629], ["Zr", 0.5052, 0.5621, 0.5634], ["Zr", 0.052, 0.3205, 0.7151], ["O", 0.9082, 0.4715, 0.8554], ["O", 0.4823, 0.8468, 0.819], ["O", 0.5436, 0.9254, 0.6898], ["O", 0.1917, 0.3106, 0.5277], ["O", 0.3121, 0.0229, 0.9407], ["O", 0.0309, 0.8785, 0.7874], ["O", 0.3852, 0.2799, 0.6447], ["Zr", 0.9823, 0.0029, 0.6803], ["O", 0.701, 0.9859, 0.7458], ["O", 0.7424, 0.8171, 0.6434], ["Zr", 0.5567, 0.29, 0.6281], ["Zr", 0.2335, 0.179, 0.6565], ["O", 0.2568, 0.1017, 0.8606], ["O", 0.4301, 0.9303, 0.5058], ["Zr", 0.7101, 0.6804, 0.9318], ["O", 0.3596, 0.5351, 0.6046], ["O", 0.5091, 0.1907, 0.9513], ["O", 0.3061, 0.0625, 0.6011], ["Zr", 0.2204, 0.6149, 0.5639], ["O", 0.0537, 0.8231, 0.9474], ["O", 0.9368, 0.9743, 0.5076], ["O", 0.4239, 0.3745, 0.4888], ["O", 0.3683, 0.1562, 0.5276], ["O", 0.7421, 0.5449, 0.6947], ["O", 0.0992, 0.3397, 0.8789], ["Zr", 0.0692, 0.6014, 0.6518], ["Zr", 0.5637, 0.8547, 0.7571], ["O", 0.2991, 0.742, 0.9239], ["O", 0.0559, 0.3587, 0.775], ["Zr", 0.4034, 0.1685, 0.9017], ["O", 0.4639, 0.1691, 0.8359], ["O", 0.5692, 0.6958, 0.5982], ["O", 0.6949, 0.2958, 0.5209], ["O", 0.5844, 0.1237, 0.4881], ["O", 0.1605, 0.2467, 0.6063], ["O", 0.7129, 0.5405, 0.5719], ["O", 0.1567, 0.1025, 0.4896], ["O", 0.9181, 0.3916, 0.6028], ["O", 0.3994, 0.5053, 0.7257], ["Zr", 0.2192, 0.8813, 0.6058], ["Zr", 0.391, 0.8839, 0.9196], ["O", 0.7723, 0.9629, 0.9208], ["O", 0.5308, 0.3893, 0.5716], ["O", 0.9096, 0.2197, 0.8859], ["Zr", 0.9362, 0.8734, 0.9056], ["O", 0.8317, 0.0884, 0.6783], ["O", 0.1137, 0.5362, 0.5217], ["O", 0.8624, 0.3036, 0.7063], ["O", 0.6415, 0.661, 0.9877], ["O", 0.0481, 0.0028, 0.8955], ["O", 0.2603, 0.4188, 0.824], ["O", 0.5856, 0.5798, 0.501], ["O", 0.5275, 0.4406, 0.666], ["O", 0.3906, 0.8313, 0.7403], ["O", 0.7858, 0.5218, 0.9347], ["Zr", 0.3866, 0.0034, 0.8229], ["Zr", 0.7478, 0.6997, 0.5931], ["Zr", 0.5136, 0.2607, 0.5249], ["O", 0.8798, 0.6315, 0.6355], ["O", 0.0051, 0.1951, 0.5543], ["Zr", 0.6093, 0.2389, 0.8121], ["O", 0.5735, 0.9536, 0.6058], ["O", 0.3862, 0.8614, 0.5868], ["O", 0.4321, 0.352, 0.8908], ["Zr", 0.555, 0.451, 0.8697], ["Zr", 0.4885, 0.8216, 0.6385], ["O", 0.0512, 0.1185, 0.8299], ["Zr", 0.7758, 0.1634, 0.7337], ["O", 0.6913, 0.5894, 0.8267], ["Zr", 0.9413, 0.0417, 0.5633], ["O", 0.6054, 0.2063, 0.7477], ["O", 0.2155, 0.3338, 0.6904], ["O", 0.668, 0.7364, 0.7227], ["O", 0.1133, 0.9938, 0.5737], ["Zr", 0.5599, 0.7003, 0.8403], ["O", 0.924, 0.4158, 0.5198], ["O", 0.4846, 0.017, 0.7679], ["O", 0.1763, 0.7906, 0.7229], ["O", 0.5871, 0.5937, 0.9004], ["O", 0.8419, 0.7262, 0.8824], ["Zr", 0.3202, 0.6835, 0.7184], ["Zr", 0.3727, 0.511, 0.7924], ["O", 0.0925, 0.6266, 0.9722], ["O", 0.3251, 0.8366, 0.662], ["Zr", 0.7305, 0.0047, 0.6329], ["Zr", 0.1948, 0.143, 0.5522], ["Zr", 0.881, 0.1346, 0.8305], ["O", 0.4747, 0.8426, 0.9698], ["O", 0.5273, 0.3972, 0.8075], ["Zr", 0.0634, 0.3722, 0.5633], ["O", 0.69, 0.1079, 0.8445], ["O", 0.6894, 0.8395, 0.81], ["Zr", 0.7843, 0.3935, 0.5609], ["Zr", 0.4478, 0.0184, 0.5654], ["O", 0.1562, 0.9784, 0.6649], ["O", 0.4341, 0.5797, 0.8462], ["O", 0.5096, 0.6499, 0.7703], ["O", 0.0634, 0.7967, 0.8665], ["O", 0.3722, 0.6272, 0.5306], ["Zr", 0.5736, 0.5783, 0.7135], ["Zr", 0.1133, 0.1696, 0.8932], ["O", 0.8979, 0.0716, 0.7644], ["O", 0.609, 0.7992, 0.8927], ["O", 0.0815, 0.155, 0.9628], ["O", 0.688, 0.342, 0.8727], ["O", 0.7689, 0.7646, 0.5385], ["Zr", 0.8418, 0.3709, 0.901], ["O", 0.9903, 0.6638, 0.707], ["O", 0.9256, 0.957, 0.6245], ["O", 0.0045, 0.451, 0.6782], ["Zr", 0.264, 0.411, 0.8967], ["O", 0.2842, 0.891, 0.8576], ["Zr", 0.1484, 0.6954, 0.9126], ["Zr", 0.5158, 0.085, 0.7103], ["Zr", 0.8372, 0.4255, 0.6617], ["O", 0.0199, 0.5987, 0.805], ["O", 0.2261, 0.5782, 0.6787], ["Zr", 0.1314, 0.9517, 0.8369], ["Zr", 0.0559, 0.723, 0.7628], ["Zr", 0.8228, 0.7193, 0.6933], ["O", 0.8684, 0.7265, 0.7739], ["O", 0.4915, 0.0001, 0.8841], ["O", 0.3481, 0.0887, 0.6978], ["O", 0.8848, 0.3385, 0.9664], ["O", 0.2591, 0.2479, 0.9214], ["O", 0.2135, 0.782, 0.5438], ["Zr", 0.8385, 0.9037, 0.7765], ["O", 0.1271, 0.4978, 0.6032], ["Zr", 0.2675, 0.9381, 0.7197]]}, "definitions": "The barrier for holes is the channel's valence edge less the insulator's, and that for electrons is the insulator's conduction edge less the channel's. By our own rule, the glass's valence edge passes over one filled level for every 20 anions, which in oxides usually puts it 0.2 to 0.7 eV under the highest, and with nitrogen can put it further. Its conduction edge passes over up to as many empty levels that are spread over fewer than ten atoms.", "run_times": ["r²SCAN and HSE06 on the channel's crystal in our DFT code (8 atoms): 279 s on 16 vCPUs (AMD EPYC).", "melt, quench and vibrations of the glass with PET-MAD, 6 runs (99 atoms): 888 to 1,535 s each on 4 vCPUs (AMD EPYC, Intel Xeon).", "r²SCAN relaxation of the glass in our DFT code, 6 runs (99 atoms): 70 to 394 s each on 16 vCPUs (AMD EPYC, Intel Xeon).", "levels of the glass in our DFT code, once with HSE06 and twice with dielectric-dependent PBE0, 6 runs (99 atoms): 195 to 486 s each on 16 vCPUs (AMD EPYC, Intel Xeon).", "melt and quench of the insulator on the channel with PET-MAD, 10 runs (238 atoms): 619 to 1,355 s each on 16 vCPUs (AMD EPYC, Intel Xeon).", "r²SCAN relaxation of the stack in our DFT code, 10 runs (238 atoms): 275 to 543 s each on 16 vCPUs (AMD EPYC, Intel Xeon)."]}